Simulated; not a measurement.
{"formula": "WCoP", "space_group": "Pnma", "property": "optical response and colour of a metal", "method": {"name": "r²SCAN", "program": "dft", "known_error": "In our tests on 21 metals, its reflectance near 633 nm missed the measured one by 4 percentage points in the median, but by 19 to 28 in copper, TiN and AuAl₂, and in an earlier test by 38 in VN."}, "notes": ["The spectrum is that of independent particles, without local fields or spin–orbit coupling. The free electrons' damping isn't calculated, but taken as 0.1 eV. The transitions between bands are smeared by 0.1 eV, and their lifetimes, which would smooth peaks and dips, are left out.", "A reflectance is a flat surface's at normal incidence, and the colour is that of its mirror reflection in daylight. They and ε are means over polarisations. The film is free-standing and has that mean ε, and the sunlight is AM1.5G. The sphere is far smaller than the wavelength, and a value for a range is a mean over photon energy.", "The lowest plasmon is taken as the first energy at which ε₁ rises through zero with an ε₂ under 2, or under 5 if that zero is sharp.", "The remaining notes are on the crystal's structure and ground state.", "r²SCAN puts the magnetic metals Cr, Fe and Co too low in energy beside many of their compounds, so one that has been made can seem unstable, most of all where that element is among its competing phases."], "structure": {"cell": {"a": 5.751, "b": 3.732, "c": 6.679}, "sites": [["W", "4c", 0.0333, 0.25, 0.1682], ["Co", "4c", 0.1396, 0.25, 0.569], ["P", "4c", 0.2681, 0.25, 0.8786]], "relaxed_in": "r²SCAN", "starting_structure": "a calculated one from the Materials Project"}, "values": {"unscreened_plasma_energy_of_free_electrons_eV": 2.66, "least_unscreened_plasma_energy_over_polarisations_eV": 1.92, "polarisation_of_plasmon_and_onset": "along b", "lowest_plasmon_eV": null, "interband_onset_eV": null, "reflectance_percent": {"450 nm": 48, "550 nm": 54, "633 nm": 54, "650 nm": 54}, "permittivity_at_633_nm": {"ε1": 10, "ε2": 29}, "interband_ε2": {"0.5 eV": 48, "0.75 eV": 42, "1 eV": 37, "1.25 eV": 28, "1.5 eV": 24, "2 eV": 28, "3 eV": 19, "5 eV": 13}, "colour_CIELAB": {"L*": 78, "a*": -1, "b*": 5, "C*": 5}, "sunlight_absorbed_by_an_opaque_piece_percent": 46, "daylight_through_a_10_nm_film_percent": 18, "width_of_hyperbolic_range_eV": 0.0, "absorption_of_a_small_sphere_in_water_um2_per_um3": {"400 to 700 nm": 10, "700 to 1350 nm": 4.3}, "mean_interband_ε2_from_800_to_2500_nm": 35}, "ground_state": {"method": "r²SCAN", "program": "dft", "energy_above_hull_meV_per_atom": 7, "magnetic_order": "none"}, "notes_on_the_results": {"notes": ["The free electrons' plasma energy is 2.66 eV (1.9 along a, 3.1 along b and 2.8 along c). The plasmon is given for light polarised along b, where the crystal conducts best. That polarisation's ε₁ first rises through zero at 0.68 eV, but with an ε₂ of 41 that is too damped to count as a plasmon. That polarisation has no plasmon up to 24 eV.", "For light polarised along b, the ε₂ of the transitions between bands is already over 1 at 0.3 eV, the lowest energy that is looked at, so no onset is given.", "At 633 nm, by axis, ε is 15 + 30i along a, 8.4 + 17i along b and 8.0 + 38i along c. Depending on the polarisation, it reflects 56% along a, 46% along b and 61% along c, a contrast of 15 points.", "The absorption of a small sphere of it in water has no strong, clear peak between 0.5 and 5 eV, but rises to 36 μm² per μm³ by 5 eV. The sphere's plasmon needs ε₁ near −3.5 and a small ε₂.", "From 4.35 eV to 5.44 eV, ε₁ is negative for one polarisation and positive for another, and that is the widest of several such stretches. But to count as hyperbolic it has to be larger in size than ε₂ in both, and no such range is 0.05 eV wide. Within that stretch it comes nearest at 5.16 eV, where ε is −2.4 + 11i along a, 3.0 + 12i along b and 1.3 + 12i along c."]}, "run_times": {"this_property": ["r²SCAN single point with independent-particle optics (12 atoms, 420 k-points, 87 empty bands): 16 min on 4 vCPUs (AMD EPYC)."]}}